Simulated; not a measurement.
{"formula": "La2OsAgC", "space_group": "P4/mmm", "property": "plasma frequency and Fermi velocity", "method": {"name": "r²SCAN", "program": "The DFT code and BoltzTraP2 26.3.1", "known_error": "In our tests on 28 metals, its plasma frequencies missed the measured ones by 13% in the median and were mostly too high, most of all in the magnets Fe and FeSn, at 1.7 and 2.6 times the measured."}, "notes": ["BoltzTraP2 interpolated the bands from 180 irreducible k-points. The sums over the Fermi surface are at 300 K, without spin–orbit coupling. The plasma frequency is Drude's, unscreened. All electrons are taken to have one mean free path λ, which isn't calculated. Correlations that make electrons heavier are left out."], "structure": {"cell": {"a": 5.368, "c": 3.9}, "sites": [["La", "2e", 0, 0.5, 0.5], ["Os", "1a", 0, 0, 0], ["Ag", "1c", 0.5, 0.5, 0], ["C", "1b", 0, 0, 0.5]], "relaxed_in": "r²SCAN", "starting_structure": "a calculated one from the Open Quantum Materials Database"}, "values": {"plasma_frequency_eV": 4.24, "rms_fermi_velocity_1e5_m_per_s": 5.7, "resistivity_times_mean_free_path_1e-16_ohm_m2": 16.1, "lowest_plasma_frequency_eV": 3.69, "highest_plasma_frequency_eV": 5.17, "resistivity_times_mean_free_path_along_best_axis_1e-16_ohm_m2": 12.1, "resistivity_times_mean_free_path_along_worst_axis_1e-16_ohm_m2": 19.3}, "ground_state": {"method": "r²SCAN", "program": "dft", "energy_above_hull_meV_per_atom": 1, "magnetic_order": "none"}, "notes_on_the_results": {"notes": ["The plasma frequency is 3.69 eV in the ab plane and 5.17 along c, with a root mean square of 4.24. On their own k-mesh, these sums have 0.48 states per eV and atom at the Fermi level.", "The resistivity times λ is 19.3 × 10⁻¹⁶ Ω m² in the ab plane and 12.1 along c, with a harmonic mean of 16.1."]}, "run_times": {"this_property": ["r²SCAN single point with band energies, 3 runs (5 atoms, 384 k-points): from 6 s (bands at 80 k-points) to 12 s (bands at 320 k-points) on 4 vCPUs (AMD EPYC), summing to 27 s.", "BoltzTraP2, band interpolation and Boltzmann transport, 2 runs (5 atoms, 5 bands): 4 s (80 irreducible k-points) and 4 s (180 irreducible k-points) on 4 vCPUs (AMD EPYC).", "Together these used 2.3 vCPU-minutes."]}}